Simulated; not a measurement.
{"formula": "ZnTe", "space_group": "P6_3mc", "property": "piezoelectric response", "method": {"name": "r²SCAN+rVV10, from the Berry phases and stresses of strained cells, the Born charges and the vibrations at Γ, at 0 K, with the response to a field in r²SCAN", "program": "dft", "known_error": "In our tests of r²SCAN on three crystals like wurtzite, d₃₃ was 2 to 20% from the measured one, and a soft crystal's coefficients, or those whose electrons' and atoms' parts largely cancel, can be much further off."}, "notes": ["The coefficients are the independent ones of one domain, in Voigt's notation, with x along a and y in the plane of a and b. e is for a held strain, and d for a free crystal. Both change sign in the inverted crystal.", "The values leave out spin–orbit coupling.", "The remaining notes are on the crystal's structure and ground state.", "A crystal with this formula and space group has been made, but this one began from another, predicted structure, and needn't have the same arrangement of atoms.", "The gap in r²SCAN+rVV10 is typically 20 to 30% too narrow, by our tests.", "With spin–orbit coupling a gap in r²SCAN+rVV10 is usually too narrow, so it needn't be nearer the real one than the gap without."], "caution": "Some of these results are doubtful; see the notes after them.", "values": {"largest_longitudinal_e_C_per_m2": 0.06, "largest_longitudinal_d_pC_per_N": 0.9, "largest_shear_d_pC_per_N": 1.1, "size_of_hydrostatic_d_pC_per_N": 0.1, "largest_longitudinal_g_mV_m_per_N": 9.4, "largest_thickness_coupling_k2_percent": 0.0, "largest_shear_thickness_coupling_k2_percent": 0.0, "largest_clamped_film_e31f_C_per_m2": 0.04, "largest_harvesting_figure_GPa": 0.02, "e_C_per_m2": {"e15": 0.02, "e31": 0.02, "e33": -0.06}, "d_pC_per_N": {"d15": 0.9, "d31": 0.4, "d33": -0.9}, "elastic_constants_GPa": {"C11": 88.4, "C12": 38.9, "C13": 29.3, "C33": 99.7, "C44": 21.5}}, "structure": {"cell": {"a": 4.297, "c": 28.127}, "sites": [["Zn", "2a", 0, 0, 0], ["Zn", "2b", "1/3", "2/3", 0.1248], ["Zn", "2b", "1/3", "2/3", 0.3752], ["Zn", "2b", "1/3", "2/3", 0.7499], ["Te", "2a", 0, 0, 0.0936], ["Te", "2b", "1/3", "2/3", 0.2184], ["Te", "2b", "1/3", "2/3", 0.4687], ["Te", "2b", "1/3", "2/3", 0.8438]], "relaxed_in": "r²SCAN+rVV10", "starting_structure": "a guess, made by putting other elements into another crystal's structure, and relaxing or resizing it with learned potentials"}, "ground_state": {"method": "r²SCAN+rVV10", "program": "dft", "energy_above_hull_meV_per_atom": 0, "magnetic_order": "none"}, "notes_on_the_results": {"notes": ["The longitudinal e is largest in size along c, at −0.06 C/m². Of that, −0.75 comes from the electrons with the atoms held, and +0.69 from the atoms' shifts, to which the vibration at 182 cm⁻¹ (71% Zn and 29% Te, by kinetic energy) gives +0.41.", "A plate's most nearly longitudinal thickness vibration has a coupling k² of under 0.1%, however the plate is cut. A shear thickness vibration's k² is under 0.1% in any cut.", "In a film that its substrate holds in the plane, the transverse coefficient e₃₁,f, which is the charge on its faces for a stretch in the plane, is up to 0.04 C/m² in size, with the film's normal along any direction 63° from c. The harvesting figure e₃₁,f²/ε is under 0.1 GPa.", "In size, the largest longitudinal d is 0.9 pC/N, along c. The largest voltage coefficient g of a plate with electrodes on its faces, which is d over the free crystal's permittivity, both along its normal, is 9.4 mV m/N, along c. The largest shear coefficient of any cut is 1.1 pC/N in size, with the field along any direction 31° from c, and the shear in a plane that contains the field. The hydrostatic coefficient, which is the polarisation that an equal pressure on all sides gives, is 0.1 pC/N in size. For a field along the polar axis, in whichever sense gives the larger result, the least of the three principal strain coefficients is −0.4 pC/N. That is no further from zero than its error of 0.8 pC/N, so its sign isn't settled.", "No total e here reaches 0.1 C/m², and two programs' values can differ by 0.02 C/m², so e and the figures that follow from it are rough."]}, "run_times": {"this_property": ["r²SCAN+rVV10 finite-difference Γ-point phonons with their ground state (16 atoms, 49 k-points): 76 s on 16 vCPUs (AMD EPYC).", "r²SCAN DFPT permittivity and Born charges with their ground state (16 atoms, 49 k-points, 200-point k-mesh for the density and further k-points of its own for the field's response): 2.0 min on 16 vCPUs (AMD EPYC).", "r²SCAN+rVV10 single point with Berry-phase polarisation, 3 runs (16 atoms, 128 k-points): 51 s each on 4 vCPUs (Intel Xeon), summing to 2.5 min.", "r²SCAN+rVV10 single point with Berry-phase polarisation, 2 runs (16 atoms, 128 k-points): 18 to 28 s each on 16 vCPUs.", "Together these used 74 vCPU-minutes."]}}